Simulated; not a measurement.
{"formula": "LiTa3O8", "space_group": "C2/c", "property": "point defect", "of": {"defect": "interstitial Li"}, "method": {"name": "HSE06 supercell at one k-point, with the atoms held where r²SCAN left them after a search in PBEsol, and corrected for its size", "program": "VASP 6.6.1, with our DFT code for the band gap and the permittivities, and pydefect 0.10.1 for the correction"}, "notes": ["Charges from +1 to −1 were calculated, in a supercell of 96 atoms whose images lie 10.1 Å apart. There, at one mean-value k-point, away from Γ, VASP relaxed six defect structures with PBEsol, and then, with r²SCAN, the best at each charge that the defect held. A relaxation stops, often at its first step in the second functional, once it is predicted to gain under 4 meV more in the first or 8 meV in the second, and that gain is counted. One that runs out of steps may have up to 50 meV left. The size correction (after Kumagai and Oba) uses a static permittivity of 24 to 30 by axis.", "Only its likeliest places were calculated, so a lower one may have been missed. Only the nearest neighbours are listed, so longer bonds may be left out.", "In such a compound of Ta, HSE06's gap may be too wide as well as too narrow, and the levels' depths err with it.", "The remaining notes are on the crystal's structure and ground state.", "In a wide-gap oxide of Ti, V, Nb, Ta, Mo or W, the gap in r²SCAN is typically 0 to 15% below the measured edge of absorption, by our tests."], "caution": "Some of these results are doubtful; see the notes after them.", "values": {"host_band_gap_eV": 4.94, "stable_charges": [1, 0], "further_charges_may_be_stable": true, "transition_levels": [{"charges": "+1/0", "above_valence_band_eV": null, "below_conduction_band_eV": null}]}, "structure": {"cell": {"a": 9.429, "b": 11.566, "c": 5.045, "beta": 90.94}, "sites": [["Li", "4e", 0, 0.1572, 0.25], ["Ta", "4e", 0, 0.6692, 0.25], ["Ta", "8f", 0.2406, 0.0868, 0.7463], ["O", "8f", 0.1166, 0.3219, 0.0754], ["O", "8f", 0.1167, 0.1969, 0.6048], ["O", "8f", 0.1325, 0.4365, 0.5817], ["O", "8f", 0.1461, 0.0491, 0.064]], "relaxed_in": "r²SCAN", "starting_structure": "a measured one from the Crystallography Open Database"}, "ground_state": {"method": "r²SCAN", "program": "our DFT code", "energy_above_hull_meV_per_atom": 0, "magnetic_order": "none"}, "notes_on_the_results": {"notes": ["VASP then ran HSE06 on two of the defect's structures and on the perfect cell, with the atoms held. Those are the states that were stable in r²SCAN or might become so, and the hybrid hasn't tested any other charge. The valence-band top is the perfect cell's highest level, moved by r²SCAN's step from its k-point to the true top, and the gap of 4.9 eV is HSE06's by our DFT code. These values leave out spin–orbit coupling, which narrows the ground state's gap by 0.03 eV.", "As the Fermi level rises through the gap, the defect's charge goes from +1 to 0. (+1/0) isn't settled: at a charge of 0, the study in r²SCAN, with self-interaction taken out, traps its electron, and the hybrid binds it less than that study does, and by under 0.6 eV if at all, on a structure from that study. It isn't known whether the defect can turn negative.", "Counting from the valence-band top, the study from r²SCAN's energies, in the same gap, has (+1/0) at 4.57 eV. That study's energy at a charge of 0 isn't plain r²SCAN's, whose self-interaction tends to spread a carrier. The trapped electron's energy is taken from its orbital, as calculated in the same structure without that carrier.", "At a charge of +1, it has 6 O at 1.90 to 2.27 Å.", "With self-interaction taken out, the study in r²SCAN traps an electron 0.37 eV from the conduction-band bottom, at a charge of 0. Methods can differ by half an eV or more on such a carrier, even on one structure.", "These further numbers aren't settled. A state at a charge of 0 isn't counted, since a carrier is bound less than in r²SCAN with its self-interaction taken out. If it is counted, then by HSE06's own states, at +1 and 0, (+1/0) lies 0.15 eV below the conduction-band bottom. The energy of so spread an electron depends on the cell. At its one k-point, the perfect crystal's lowest empty level lies 0.10 eV above the conduction-band bottom, and the electron gains up to 0.12 eV by exchange with itself.", "No starting structure put a second electron into the first one's distortion, so a state with two may lie lower than any here, which would deepen its level or add one.", "The remaining notes are on the crystal's structure and ground state.", "The crystal's relaxation moved far from the starting structure."], "on_the_method": {"known_error": "This sort of defect wasn't checked systematically, but donors' levels deeper than 0.1 eV were 0.3 eV from measured ones on average, and anion vacancies' 0.5 eV."}}, "run_times": {"this_property": ["Our DFT code, r²SCAN single point (24 atoms, 36 k-points): 11 s on 4 vCPUs (AMD EPYC).", "Our DFT code, HSE06 single point with band energies (24 atoms, 24 k-points, bands at 3 k-points): 90 s on 16 vCPUs (AMD EPYC).", "Our DFT code, r²SCAN single point with band energies (24 atoms, 90 k-points, bands at 4 k-points): 9 s on 16 vCPUs (AMD EPYC).", "Our DFT code, r²SCAN DFPT Γ-point phonons, permittivity and Born charges with their ground state (24 atoms, 36 k-points, further k-points of its own for the field's response): 46 s on 16 vCPUs (AMD EPYC).", "pydefect, finite-size charge corrections, 10 runs: 2 to 4 s each on 4 vCPUs, summing to 26 s.", "Its runs, timed or not, include those on the perfect crystal, and the semilocal search for the defect's structures."]}}